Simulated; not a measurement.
{"formula": "CuGa2GeO6", "space_group": "P1", "property": "refractive index and optical absorption", "method": {"name": "r²SCAN by independent particles, moved to HSE06's gap, without excitons, local fields, phonons or spin–orbit coupling", "program": "dft", "known_error": "We have no test on magnets, and in our tests on 54 other crystals with direct gaps over 1.2 eV, it missed the refractive index measured below the gap by 3% on average."}, "notes": ["The onsets share the error of HSE06's gap. In our tests on nine magnetic oxides of copper, HSE06's gap was always wider than the measured one, by 1.4 eV on average.", "Coordinates of k are in the reciprocal axes of the conventional cell.", "The remaining notes are on the crystal's structure and ground state.", "r²SCAN can choose the wrong magnetic order, or give one to a crystal that really has none."], "caution": "Some of these results are doubtful; see the notes after them.", "values": {"refractive_index_at_long_wavelengths": 1.92, "electronic_permittivity": 3.67, "refractive_index_at_589_nm": 1.95, "refractive_index_at_589_nm_by_polarisation": {"at 62° from a": 1.89, "at 8° from c": 1.96, "at 29° from a": 1.99}, "birefringence_at_long_wavelengths": 0.085, "birefringence_at_589_nm": 0.095, "abbe_number": 40, "onset_of_direct_absorption_at_1_per_μm_eV": 3.84, "onset_above_band_gap_eV": 0.16, "onset_of_direct_absorption_at_10_per_μm_eV": 3.97, "direct_absorption_at_589_nm_per_μm": 0, "efficiency_of_an_ideal_solar_cell_0.5_μm_thick_by_direct_absorption_percent": 0.2}, "structure": {"cell": {"a": 4.879, "b": 5.022, "c": 5.213, "alpha": 63.63, "beta": 89.81, "gamma": 61.82}, "sites": [["Cu", "1a", 0, 0, 0], ["Ga", "1a", 0.2104, 0.5685, 0.629], ["Ga", "1a", 0.732, 0.5448, 0.1474], ["Ge", "1a", 0.5086, 0.9803, 0.5286], ["O", "1a", 0.1252, 0.0884, 0.3163], ["O", "1a", 0.3, 0.1045, 0.8032], ["O", "1a", 0.4506, 0.4206, 0.3499], ["O", "1a", 0.5753, 0.5333, 0.8003], ["O", "1a", 0.7937, 0.7896, 0.3211], ["O", "1a", 0.906, 0.7778, 0.8173]], "relaxed_in": "r²SCAN", "starting_structure": "a calculated one from the Alexandria database"}, "ground_state": {"method": "r²SCAN", "program": "dft", "energy_above_hull_meV_per_atom": 63, "magnetic_order": "ferromagnetic", "kind_of_order_is_decided_in_this_method": false}, "notes_on_the_results": {"notes": ["Every transition is moved up by 2.71 eV, which makes the least direct gap 3.84 eV, as in HSE06. The band gap in HSE06 is 3.68 eV, and without phonons nothing is absorbed between the two.", "The transition across r²SCAN's least direct gap, at a point near k = (0.14, 0.49, 0.44), is weak: its Kane energy 2|p|²/m is 0.03 eV, as a mean over polarisations. No transition at that point up to 3.0 eV higher has a mean Kane energy of 1 eV.", "The polarisations' onsets lie close together: their spread, from where one reaches 1 per μm to where all do, is 0.02 eV.", "Up to 11 eV, the mean ε₂, smoothed by 0.1 eV, has peaks of 0.78 at 4.0 eV, 0.85 at 5.1 eV and 1.8 at 6.1 eV.", "The shift exceeds the gap that it corrects, so the strength of the absorption near the edge is uncertain. Where that absorption is strong, the index is uncertain too, even at long wavelengths. In a magnet one shift for all transitions is crude, and those within an ion's own shell, which colour many such crystals, are missing.", "The remaining notes are on the crystal's structure and ground state.", "The crystal's relaxation began in space group R3 with 10 atoms in the primitive cell, and didn't keep that symmetry.", "The magnetic order is undecided, since the lowest states are too close to rank with confidence.", "Without a U, the gap in r²SCAN of a compound with moments on an open d shell can be several times too narrow."]}, "run_times": {"this_property": ["HSE06 single point with band energies (10 atoms, 80 k-points, bands at 10 k-points, spin-polarised): 64 s on 16 vCPUs (Intel Xeon).", "r²SCAN single point with independent-particle optics (10 atoms, 432 k-points, 73 bands, k·p interpolation between the k-points, spin-polarised): 80 s on 16 vCPUs (Intel Xeon).", "r²SCAN single point with independent-particle optics (10 atoms, 432 k-points, 1 k-point for the optics, 13 empty bands, spin-polarised): 1.9 min on 16 vCPUs (Intel Xeon).", "Together these used 69 vCPU-minutes."]}}